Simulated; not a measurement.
{"conductor": "CuAl2 (θ phase)", "space_group": "I4/mcm (140)", "shape": "a free-standing (101) film with both faces ending in Al that, as cut, lies 0.34 Å above the next layer, of Cu", "atoms_in_the_bare_cut's_repeat": "Al12Cu6", "cover_on_the_upper_face": "H", "nominal_thickness_nm_at_r²SCAN's_lattice": 1.12, "series": ["The (101) films of CuAl2 (θ phase) with both faces ending in Al that, as cut, lies 0.34 Å above the next layer, of Cu, with H on the upper face", "Covers on the 1.12 nm (101) film of CuAl2 (θ phase) with both faces ending in Al that, as cut, lies 0.34 Å above the next layer, of Cu"], "about": "The ballistic conductance counts the channels that are open along the current, with the atoms at rest. It's the most that this perfect periodic structure could pass, with ideal contacts, and isn't a resistivity: a real line conducts far less once it's longer than a mean free path, and roughness can scatter its surface's states most.", "method": "Plane-wave PAW DFT in VASP, in r²SCAN, PBEsol and RPBE, at 450 eV, with the datasets H, Al and Cu, about 13 Å of vacuum and no dipole correction. The structure is r²SCAN's, and in PBEsol and RPBE it's scaled evenly to that method's own bulk volume, without being relaxed again. The self-consistent run, which gives the work function, has a Gaussian smearing of 0.06 eV, and k-points that span 60 Å or more. In its fixed potential we took the bands and their slopes at 192 k-points in r²SCAN. Our own script then continued each level linearly across its cell of that mesh, found the chemical potential at 300 K, and averaged the number of open channels over the electrons' energies. The bulk's values are calculated likewise, along the same direction. The nominal thickness is that of a layer that holds the conductor's atoms at the bulk's mean volume for an atom. The adsorption energy is over the bare film and half of a molecule of H2, at 0 K and with no zero-point energy, so a negative one binds. 1 fΩ m² is 10⁻¹⁵ Ω m², and one quantum is 77.5 µS.", "structure_found_by": "It's a flat cut through the crystal. It keeps r²SCAN's bulk lattice along its plane, in the shortest repeat. PBEsol relaxed all its atoms, both as cut and from a shaken start with no symmetry. The shaken one ended no lower, to within 7 meV, so r²SCAN then relaxed the other. Longer repeats and other packings weren't searched, so it needn't be the lowest form, and a real film might reconstruct or break up. One H atom in each repeat was then set on the upper face at 6 places in turn, and the whole film was shaken and relaxed in PBEsol. Those ended up to 0.48 eV apart, and r²SCAN relaxed the lowest, in any symmetry that it nearly had and that cost it no energy. Other coverages, other orders and starts beneath the face weren't tried. The cover has one atom in each repeat of the bare film, or 4.3 per nm². It's perfectly ordered, so it changes the bands but scatters nothing. Its atoms lie 4.9 Å apart, in rows that are 4.7 Å apart and run at 0° to [1-1-1] and 52° to [010]. r²SCAN's relaxation has 0.1 eV of smearing, and k-points that span 40 Å or more. With those it also tried a start with parallel moments and one with mixed signs. No moment of 0.1 μB stayed that lowers the cell by 3 meV, so the final runs start with no spin.", "tests": "Our sums gave free electrons' exact conductance within 1% in one, two and three dimensions, but they can miscount at a node or a small gap, usually upwards, unless the mesh there is very fine. Several metals' bulk conductances are within about 1% of those that a second code, our DFT code, gave by another method, and CoSi's and CuAl2's within 3%. A finer mesh moved most tested bulks' by at most about 1%. In seven films, of Cu, Ru, Mo, NiAl, MoP, CoSi and NbAs, a cutoff of 600 eV, 5 Å more vacuum, denser k-points or a finer mesh for the bands moved r²SCAN's conductance by at most 1.1%, its excess energy by 0.4% and its work function by 0.03 eV (0.7%). ", "lab_check": "The conductance hasn't been checked against measurements. The work functions missed our check, on 24 clean faces of ten elements, in films of 1.5 nm or more, against Derry, Kern and Worth's recommended values (as arXiv:1902.07811 quotes them). On average r²SCAN's were 0.28 eV (5.9%) off, PBEsol's 0.20 eV (4.2%) and RPBE's 0.41 eV (8.7%), mostly too low, where our mark was 5%. Their changes between faces were 38 to 43% off, against a mark of 35%, though about 89% had the right sign.", "doubts": ["Some of these results are doubtful; see the notes after them."], "results": {"r²SCAN": {"ballistic_conductance_along": {"[1-1-1]": {"in_quanta_of_2e2_over_h_per_nm_of_width": 6.87, "per_area_of_the_cross_section_per_fOhm_m2": 0.474, "the_bulk's_per_fOhm_m2": 0.955, "over_the_bulk's": 0.496, "over_the_bare_film's": 0.875, "quanta_with_the_chemical_potential_shifted_by_eV": {"-0.2": 7.8, "-0.1": 7.64, "+0.1": 6.52, "+0.2": 7.03}, "conductivity_over_the_bulk's_if_all_states_had_one_lifetime": 0.319}, "[010]": {"in_quanta_of_2e2_over_h_per_nm_of_width": 7.25, "per_area_of_the_cross_section_per_fOhm_m2": 0.5, "the_bulk's_per_fOhm_m2": 0.928, "over_the_bulk's": 0.539, "over_the_bare_film's": 0.831, "quanta_with_the_chemical_potential_shifted_by_eV": {"-0.2": 8.47, "-0.1": 8.13, "+0.1": 7.3, "+0.2": 7.78}, "conductivity_over_the_bulk's_if_all_states_had_one_lifetime": 0.321}}, "density_of_states_at_the_chemical_potential_per_eV_and_atom_of_the_conductor": 0.3, "the_bulk's_density_of_states": 0.309, "mean_of_the_two_faces'_work_functions_eV": 4.52, "adsorption_energy_eV_per_atom": -0.38}, "PBEsol": {"lengths_scaled_by": 1.0025, "ballistic_conductance_along": {"[1-1-1]": {"in_quanta_of_2e2_over_h_per_nm_of_width": 7.28, "per_area_of_the_cross_section_per_fOhm_m2": 0.501, "the_bulk's_per_fOhm_m2": 0.983, "over_the_bulk's": 0.51, "over_the_bare_film's": 0.912, "quanta_with_the_chemical_potential_shifted_by_eV": {"-0.2": 7.72, "-0.1": 7.91, "+0.1": 6.81, "+0.2": 7.24}, "conductivity_over_the_bulk's_if_all_states_had_one_lifetime": 0.309}, "[010]": {"in_quanta_of_2e2_over_h_per_nm_of_width": 7.64, "per_area_of_the_cross_section_per_fOhm_m2": 0.526, "the_bulk's_per_fOhm_m2": 0.954, "over_the_bulk's": 0.551, "over_the_bare_film's": 0.85, "quanta_with_the_chemical_potential_shifted_by_eV": {"-0.2": 8.38, "-0.1": 8.45, "+0.1": 7.61, "+0.2": 7.68}, "conductivity_over_the_bulk's_if_all_states_had_one_lifetime": 0.321}}, "density_of_states_at_the_chemical_potential_per_eV_and_atom_of_the_conductor": 0.348, "the_bulk's_density_of_states": 0.327, "mean_of_the_two_faces'_work_functions_eV": 4.49, "adsorption_energy_eV_per_atom": -0.39}, "RPBE": {"lengths_scaled_by": 1.0202, "ballistic_conductance_along": {"[1-1-1]": {"in_quanta_of_2e2_over_h_per_nm_of_width": 7.2, "per_area_of_the_cross_section_per_fOhm_m2": 0.487, "the_bulk's_per_fOhm_m2": 0.971, "over_the_bulk's": 0.501, "over_the_bare_film's": 0.911, "quanta_with_the_chemical_potential_shifted_by_eV": {"-0.2": 7.57, "-0.1": 7.9, "+0.1": 6.71, "+0.2": 7.18}, "conductivity_over_the_bulk's_if_all_states_had_one_lifetime": 0.298}, "[010]": {"in_quanta_of_2e2_over_h_per_nm_of_width": 7.69, "per_area_of_the_cross_section_per_fOhm_m2": 0.52, "the_bulk's_per_fOhm_m2": 0.943, "over_the_bulk's": 0.552, "over_the_bare_film's": 0.858, "quanta_with_the_chemical_potential_shifted_by_eV": {"-0.2": 8.2, "-0.1": 8.48, "+0.1": 7.44, "+0.2": 7.49}, "conductivity_over_the_bulk's_if_all_states_had_one_lifetime": 0.319}}, "density_of_states_at_the_chemical_potential_per_eV_and_atom_of_the_conductor": 0.367, "the_bulk's_density_of_states": 0.335, "mean_of_the_two_faces'_work_functions_eV": 4.34, "adsorption_energy_eV_per_atom": -0.19}}, "agreement_on_the_conductance_per_area": {"[1-1-1]": {"range_across_methods_as_percent_of_their_mean": 6, "it_is": "below the bulk's in every method"}, "[010]": {"range_across_methods_as_percent_of_their_mean": 5, "it_is": "below the bulk's in every method"}}, "inside_the_film": {"about": "In r²SCAN. The shares of the conductance along [1-1-1] weigh each state by its projections on the atoms' spheres, which favour d orbitals.", "layers": 18, "spacings_of_the_top_layers_in_the_bulk_and_here_A": [[0.34, 0.138], [0.34, 0.563], [1.192, 1.072]], "the_cover": {"atoms_per_nm2": 4.3, "height_over_the_conductor's_highest_atom_A": 1.1, "bonds_within_1.25_times_its_shortest_A": {"Cu": [1.69], "Al": [1.72]}, "percent_of_the_conductance": 0.5}, "percent_of_the_conductance_by_layer_from_the_top": [["Al", 2.4], ["Cu", 7.3], ["Al", 4.0], ["Al", 3.5], ["Cu", 8.7], ["Al", 3.6], ["Al", 3.8], ["Cu", 10.3], ["Al", 4.4], ["Al", 4.4], ["Cu", 10.2], ["Al", 3.9], ["Al", 3.2], ["Cu", 9.5], ["Al", 3.5], ["Al", 4.1], ["Cu", 8.9], ["Al", 3.7]]}, "structure_in_r²SCAN": {"repeat_A": [[4.8699, 0.0, 0.0], [1.1798, 4.7248, 0.0]], "currents'_directions": {"[1-1-1]": [1.0, 0.0, 0.0], "[010]": [0.616, -0.788, 0.0]}, "atoms_A": [["Al", 4.238, 1.637, 7.464], ["Cu", 1.796, 1.395, 7.722], ["Al", 1.804, 3.9, 8.112], ["Al", 4.277, 4.54, 9.274], ["Cu", 3.064, 2.349, 9.653], ["Al", 0.637, 1.712, 9.955], ["Al", 1.84, 3.984, 11.142], ["Cu", 4.271, 3.288, 11.515], ["Al", 3.019, 1.082, 11.828], ["Al", 0.667, 1.663, 13.015], ["Cu", 0.604, 4.188, 13.366], ["Al", 3.024, 3.498, 13.702], ["Al", 3.014, 1.069, 14.853], ["Cu", 1.783, 5.138, 15.235], ["Al", 0.637, 2.921, 15.547], ["Al", 3.112, 3.537, 16.619], ["Cu", 1.884, 1.331, 17.182], ["Al", -0.584, 1.199, 17.32], ["H", 0.736, 1.223, 18.424]]}, "notes_on_the_results": {"doubts": ["Of the bare film. An atom moved by 0.6 Å from the ideal cut, so this has partly rebuilt itself, and may no longer have the named faces or the crystal's packing."]}, "run_times": ["r²SCAN relaxation of a bulk crystal, in VASP, 2 runs (6 atoms): 89 to 274 s each on 16 vCPUs (AMD EPYC).", "r²SCAN bands of a bulk crystal, in VASP (6 atoms): 454 s on 32 vCPUs (AMD EPYC).", "PBEsol relaxation of a bulk crystal, in VASP, 2 runs (6 atoms): 40 to 126 s each on 16 vCPUs (AMD EPYC).", "PBEsol bands of a bulk crystal, in VASP (6 atoms): 163 s on 32 vCPUs (AMD EPYC).", "RPBE relaxation of a bulk crystal, in VASP, 2 runs (6 atoms): 39 to 134 s each on 16 vCPUs (AMD EPYC).", "RPBE bands of a bulk crystal, in VASP (6 atoms): 176 s on 32 vCPUs (Intel Xeon).", "PBEsol relaxation of a film, in VASP, 9 runs (18 to 19 atoms): 163 to 2,691 s each on 16 vCPUs (AMD EPYC, Intel Xeon).", "r²SCAN relaxation of a film, in VASP, 2 runs (18 to 19 atoms): 2,727 to 3,998 s each on 16 vCPUs (AMD EPYC, Intel Xeon).", "r²SCAN single point of a film, in VASP, 5 runs (18 to 19 atoms): 1,422 to 1,988 s each on 16 vCPUs (AMD EPYC, Intel Xeon).", "r²SCAN bands of a film, in VASP, 2 runs (18 to 19 atoms): 2,944 to 4,622 s each on 16 vCPUs (AMD EPYC, Intel Xeon).", "r²SCAN single point of a bulk crystal, in VASP (6 atoms): 429 s on 16 vCPUs (Intel Xeon).", "PBEsol bands of a film, in VASP, 2 runs (18 to 19 atoms): 1,425 to 1,993 s each on 16 vCPUs (AMD EPYC, Intel Xeon).", "PBEsol single point of a bulk crystal, in VASP (6 atoms): 196 s on 16 vCPUs (AMD EPYC).", "RPBE bands of a film, in VASP, 2 runs (18 to 19 atoms): 1,179 to 1,892 s each on 16 vCPUs (AMD EPYC, Intel Xeon).", "RPBE single point of a bulk crystal, in VASP (6 atoms): 186 s on 16 vCPUs (AMD EPYC).", "PBEsol relaxation of a film, in VASP, which ended unfinished (19 atoms): 1,651 s on 16 vCPUs (AMD EPYC).", "r²SCAN relaxation of a molecule, in VASP, 2 runs (2 atoms): 26 to 31 s each on 16 vCPUs (AMD EPYC).", "r²SCAN single point of a molecule, in VASP (2 atoms): 12 s on 16 vCPUs (AMD EPYC).", "PBEsol single point of a film, in VASP (18 atoms): 750 s on 16 vCPUs (AMD EPYC).", "PBEsol relaxation of a molecule, in VASP, 2 runs (2 atoms): 6 to 11 s each on 16 vCPUs (AMD EPYC, Intel Xeon).", "PBEsol single point of a molecule, in VASP (2 atoms): 7 s on 16 vCPUs (AMD EPYC).", "RPBE single point of a film, in VASP (18 atoms): 839 s on 16 vCPUs (AMD EPYC).", "RPBE relaxation of a molecule, in VASP, 2 runs (2 atoms): 6 to 25 s each on 16 vCPUs (AMD EPYC).", "RPBE single point of a molecule, in VASP (2 atoms): 8 s on 16 vCPUs (AMD EPYC)."]}